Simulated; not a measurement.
{"formula": "Au7In2SnSb2", "space_group": "C2/m", "property": "Bader charges", "method": {"name": "r²SCAN, with Bader's analysis of the density", "program": "our DFT code", "known_error": "In our tests on over 100 crystals, our DFT code's and VASP's mean charges of an element differed by 0.01 e in the median, and by about 0.3 e at most, in perchlorates, where our DFT code's match a calculation with all the electrons."}, "notes": ["Sites are numbered by element in the order of the structure's list, and are given only where an element's atoms differ by 0.05 e or more.", "A Bader charge is not an oxidation state: in a salt it's usually smaller, and in an alloy it also counts how the atoms share the space.", "Our own script averages the atoms' charges, and gives any maximum of the density on a bond between two like atoms of a non-metal or metalloid to those atoms.", "Electrons between the atoms, as in an electride, count as an atom's unless the density has a maximum there.", "The values leave out spin–orbit coupling."], "structure": {"cell": {"a": 6.075, "b": 5.618, "c": 16.135, "beta": 94.81}, "sites": [["Au", "2a", 0, 0, 0], ["Au", "4i", 0.111, 0, 0.423], ["Au", "8j", 0.2144, 0.2497, 0.8588], ["In", "4i", 0.0622, 0, 0.2577], ["Sn", "2b", 0, 0.5, 0], ["Sb", "4i", 0.3828, 0, 0.5763]], "relaxed_in": "r²SCAN", "starting_structure": "a calculated one from the Alexandria database"}, "values": {"mean_charges_e": {"Au": -0.45, "In": 0.79, "Sn": 0.79, "Sb": 0.37}, "charges_of_unlike_sites_e": {"Au1": -0.4, "Au2": -0.59, "Au3": -0.39}, "mean_basin_volumes_Å3": {"Au": 22.6, "In": 22.7, "Sn": 17.8, "Sb": 26.3}}, "ground_state": {"method": "r²SCAN", "program": "our DFT code", "energy_above_hull_meV_per_atom": 104, "magnetic_order": "none"}, "run_times": {"this_property": ["Our DFT code, r²SCAN single point with Bader charges (12 atoms, 384 k-points): 26 s on 16 vCPUs (Intel Xeon)."]}}